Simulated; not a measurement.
{"formula": "CsFeCl4", "space_group": "Pnma", "property": "magnetic ordering temperature, exchange couplings and magnons", "method": {"name": "r²SCAN+U+rVV10 (U = 2.5 eV on Fe) fit to collinear orders' energies, with a classical Monte Carlo", "program": "The DFT code and UppASD 6.0.2", "known_error": "On oxides and fluorides with a U it was mostly too low, and came within a quarter of the measured ordering temperature for 7 of 9 in our first test but only 1 of 11 in a second, where it gave 0.1 to 2 times the measured one, and it was far too high for a ferromagnetic iodide."}, "notes": ["These values belong to the calculated collinear order, which may well not be the real one, and another order would have others.", "The couplings are from the energies of collinear orders, with the relaxed crystal held. 15 runs were made, in cells of up to 48 atoms. The k-meshes have 8 to 18 points.", "The model leaves out anisotropy, which can hold a collinear order against a small gain.", "The Curie–Weiss temperature is much rougher than an ordering temperature, and can have the wrong sign where couplings compete.", "A coupling's neighbours are the number of such pairs that an atom of its first site has, on average.", "With the same couplings, quantum spins S would have mean-field and Curie–Weiss temperatures (S + 1)/S times as large as these classical ones.", "With a U the couplings and magnons may still be too strong. Classical spins order too low, which can hide that in the temperature.", "The remaining notes are on the crystal's structure and ground state.", "In our tests on five chlorides and bromides, the gap in r²SCAN with a U was up to 1.5 eV too narrow.", "r²SCAN+U+rVV10 can choose the wrong magnetic order, or give one to a crystal that really has none."], "caution": "Some of these results are doubtful; see the notes after them.", "values": {"neel_temperature_K": null, "mean_field_temperature_K": null, "curie_weiss_temperature_K": -34, "model_keeps_the_order": false, "magnon_bandwidth_meV": null, "mean_spins_with_what_they_induce_μB": {"Fe": 5.0}, "chief_couplings": [{"pair": "Fe–Fe", "distance_Å": 5.28, "neighbours": 2, "spins": "opposed", "J_meV": 0.1}, {"pair": "Fe–Fe", "distance_Å": 5.92, "neighbours": 2, "spins": "parallel", "J_meV": 0.16}, {"pair": "Fe–Fe", "distance_Å": 6.9, "neighbours": 2, "spins": "opposed", "J_meV": -0.29}, {"pair": "Fe–Fe", "distance_Å": 7.02, "neighbours": 2, "spins": "parallel", "J_meV": -1.42}, {"pair": "Fe–Fe", "distance_Å": 7.13, "neighbours": 4, "spins": "opposed", "J_meV": -1.43}, {"pair": "Fe–Fe", "distance_Å": 9.18, "neighbours": 4, "spins": "parallel", "J_meV": -0.02}, {"pair": "Fe–Fe", "distance_Å": 9.25, "neighbours": 2, "spins": "parallel", "J_meV": -0.03}]}, "structure": {"cell": {"a": 11.643, "b": 7.02, "c": 9.254}, "sites": [["Cs", "4c", 0.1796, 0.25, 0.173], ["Fe", "4c", 0.0726, 0.25, 0.6926], ["Cl", "4c", 0.2281, 0.25, 0.5567], ["Cl", "4c", 0.4111, 0.25, 0.9311], ["Cl", "8d", 0.0824, -0.0013, 0.8353]], "relaxed_in": "r²SCAN+U+rVV10 (U = 2.5 eV on Fe)", "starting_structure": "a measured one from the Crystallography Open Database"}, "ground_state": {"method": "r²SCAN+U+rVV10", "program": "dft", "energy_above_hull_meV_per_atom": 9, "magnetic_order": "antiferromagnetic"}, "notes_on_the_results": {"notes": ["They are fitted to E = −Σ J e·e over pairs of unit vectors, so a positive J favours parallel spins. There are 7 couplings, out to 9.3 Å, which take in those of longer bonds. The fit misses the energies by 0.00 meV per spin, where those energies span 6.1 meV per spin.", "All of one atom's couplings add up to: Fe +3.46 meV. In such a sum each counts as positive where it favours this order. In the model, parallel spins lie 6.1 meV per spin above this order, with the structure held.", "Cooled in UppASD, the model ends in a spiral or canted state, 0.65 meV per spin below this order. That gain is 27.5% of the cooled state's energy. In that state the Fe–Fe pairs at 7.02 Å that are parallel in this order have a mean cosine of −0.50, and the Fe–Fe pairs at 7.13 Å that are opposed in this order have a mean cosine of −0.50.", "In a classical Monte Carlo (UppASD) the cooled state orders at 8.8 K, against 18 K in mean field. Since that state isn't the collinear order that was calculated, neither of its temperatures is given as a value."]}, "run_times": {"this_property": ["r²SCAN+U+rVV10 single point, 15 runs (spin-polarised): from 14 s (24 atoms, 18 k-points) to 28 s (48 atoms, 8 k-points) on 16 vCPUs (AMD EPYC), summing to 5.2 min.", "UppASD, classical Heisenberg Monte Carlo temperature scan with the model's ground state (4 spins and 36 couplings per cell, supercells of some thousands of spins): 22 s on 16 vCPUs (Intel Xeon).", "Together these used 88 vCPU-minutes."]}}